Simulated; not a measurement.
{"formula": "ReSe2Cl12", "space_group": "Fdd2", "property": "magnetic ordering temperature, exchange couplings and magnons", "method": {"name": "r²SCAN+rVV10 fit to collinear orders' energies, with a classical Monte Carlo", "program": "The DFT code and UppASD 6.0.2", "known_error": "On insulators in our tests, it came within a quarter of the measured ordering temperature for 8 of 17, and was mostly too high."}, "notes": ["These values belong to the calculated collinear order, which may well not be the real one, and another order would have others.", "The couplings are from the energies of collinear orders, with the relaxed crystal held. 10 runs were made, in cells of up to 60 atoms. The k-meshes have 8 to 16 points.", "The model leaves out anisotropy, which can hold a collinear order against a small gain.", "The Curie–Weiss temperature is much rougher than an ordering temperature, and can have the wrong sign where couplings compete.", "A coupling's neighbours are the number of such pairs that an atom of its first site has, on average.", "With the same couplings, quantum spins S would have mean-field and Curie–Weiss temperatures (S + 1)/S times as large as these classical ones.", "The values leave out spin–orbit coupling.", "The remaining notes are on the crystal's structure and ground state.", "Without a U, the gap in r²SCAN+rVV10 of a compound with moments on an open d shell can be several times too narrow.", "With spin–orbit coupling a gap in r²SCAN+rVV10 is usually too narrow, so it needn't be nearer the real one than the gap without.", "The magnetic orders were compared without spin–orbit coupling, which is strong on Re, and can change which is lowest.", "r²SCAN+rVV10 can choose the wrong magnetic order, or give one to a crystal that really has none."], "caution": "Some of these results are doubtful; see the notes after them.", "values": {"neel_temperature_K": null, "mean_field_temperature_K": null, "curie_weiss_temperature_K": -8.0, "model_keeps_the_order": false, "magnon_bandwidth_meV": null, "mean_spins_with_what_they_induce_μB": {"Re": 3.0}, "chief_couplings": [{"pair": "Re–Re", "distance_Å": 6.79, "neighbours": 4, "spins": "opposed", "J_meV": -0.34}, {"pair": "Re–Re", "distance_Å": 8.47, "neighbours": 2, "spins": "parallel", "J_meV": -0.35}]}, "structure": {"cell": {"a": 11.461, "b": 12.486, "c": 21.237}, "sites": [["Re", "8a", 0, 0, 0], ["Se", "16b", 0.0083, 0.2211, 0.5831], ["Cl", "16b", 0.1152, 0.1655, 0.5043], ["Cl", "16b", 0.1184, 0.1545, 0.9995], ["Cl", "16b", 0.1216, 0.1609, 0.6587], ["Cl", "16b", 0.1184, 0.4236, 0.5795], ["Cl", "16b", 0.1211, 0.4065, 0.0796], ["Cl", "16b", 0.1203, 0.4195, 0.4237]], "relaxed_in": "r²SCAN+rVV10", "starting_structure": "a measured one from the Crystallography Open Database"}, "ground_state": {"method": "r²SCAN+rVV10", "program": "dft", "energy_above_hull_meV_per_atom": 0, "magnetic_order": "antiferromagnetic"}, "notes_on_the_results": {"notes": ["They are fitted to E = −Σ J e·e over pairs of unit vectors, so a positive J favours parallel spins. There are 3 couplings, out to 8.5 Å, which take in those of longer bonds. Of the couplings, 1 is too small to tell from none, and taken as none. The fit misses the energies by 0.06 meV per spin, where those energies span 1.4 meV per spin. So large a misfit could hide weak couplings that matter, so the results are rough.", "All of one atom's couplings add up to: Re +0.65 meV. In such a sum each counts as positive where it favours this order. In the model, parallel spins lie 1.4 meV per spin above this order, with the structure held.", "Cooled in UppASD, the model ends in a spiral or canted state, 0.19 meV per spin below this order. That gain is 37.1% of the cooled state's energy. In that state the Re–Re pairs at 6.79 Å that are opposed in this order have a mean cosine of −0.43, and the Re–Re pairs at 8.47 Å that are parallel in this order have a mean cosine of −0.62.", "In a classical Monte Carlo (UppASD) the cooled state orders at 0.87 K, against 4.0 K in mean field. Since that state isn't the collinear order that was calculated, neither of its temperatures is given as a value.", "The remaining notes are on the crystal's structure and ground state.", "The ground state's band edges weren't searched for again with spin–orbit coupling, so its gap with that may be too wide."]}, "run_times": {"this_property": ["r²SCAN+rVV10 single point, 10 runs (spin-polarised): from 17 s (30 atoms, 16 k-points) to 59 s (60 atoms, 8 k-points) on 16 vCPUs, summing to 5.1 min.", "UppASD, classical Heisenberg Monte Carlo temperature scan with the model's ground state (2 spins and 6 couplings per cell, supercells of some thousands of spins): 30 s on 16 vCPUs (AMD EPYC).", "Together these used 89 vCPU-minutes."]}}